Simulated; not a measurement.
{"formula": "Ba8Fe8O21", "space_group": "P1", "property": "Bader charges", "method": {"name": "r²SCAN+U (U = 2.5 eV on Fe), with Bader's analysis of the density", "program": "our DFT code", "known_error": "In our tests on over 100 crystals, our DFT code's and VASP's mean charges of an element differed by 0.01 e in the median, and by about 0.3 e at most, in perchlorates, where our DFT code's match a calculation with all the electrons."}, "notes": ["Sites are numbered by element in the order of the structure's list, and are given only where an element's atoms differ by 0.05 e or more.", "A Bader charge is not an oxidation state: in a salt it's usually smaller, and in an alloy it also counts how the atoms share the space.", "Our own script averages the atoms' charges, and gives any maximum of the density on a bond between two like atoms of a non-metal or metalloid to those atoms.", "The remaining notes are on the crystal's structure and ground state.", "In our tests on oxides, the gap in r²SCAN with a U missed measured ones by 0.5 eV on average, and was about as often too wide as too narrow.", "r²SCAN+U can choose the wrong magnetic order, or give one to a crystal that really has none."], "caution": "The crystal's structure or ground state is in some doubt; see the notes after the results.", "values": {"mean_charges_e": {"Ba": 1.57, "Fe": 1.8, "O": -1.29}, "charges_of_unlike_sites_e": {"Fe1": 1.8, "Fe2": 1.83, "Fe3": 1.9, "Fe4": 1.88, "Fe5": 1.7, "Fe6": 1.77, "Fe7": 1.83, "Fe8": 1.71, "O1": -1.31, "O2": -1.33, "O3": -1.31, "O4": -1.33, "O5": -1.26, "O6": -1.27, "O7": -1.3, "O8": -1.29, "O9": -1.29, "O10": -1.27, "O11": -1.29, "O12": -1.32, "O13": -1.32, "O14": -1.29, "O15": -1.33, "O16": -1.3, "O17": -1.22, "O18": -1.26, "O19": -1.2, "O20": -1.18, "O21": -1.31}, "mean_basin_volumes_Å3": {"Ba": 22.3, "Fe": 8.7, "O": 13.5}}, "structure": {"cell": {"a": 5.707, "b": 5.734, "c": 18.925, "alpha": 81.76, "beta": 88.41, "gamma": 60.37}, "sites": [["Ba", "1a", 0, 0, 0], ["Ba", "1a", 0.0742, 0.777, 0.3661], ["Ba", "1a", 0.2242, 0.5121, 0.7516], ["Ba", "1a", 0.3641, 0.2564, 0.1219], ["Ba", "1a", 0.4435, 0.0304, 0.4864], ["Ba", "1a", 0.63, 0.746, 0.8756], ["Ba", "1a", 0.7194, 0.5178, 0.2439], ["Ba", "1a", 0.8022, 0.2912, 0.6109], ["Fe", "1a", 0.0642, 0.8436, 0.1882], ["Fe", "1a", 0.1648, 0.6377, 0.549], ["Fe", "1a", 0.3067, 0.3841, 0.9384], ["Fe", "1a", 0.3889, 0.147, 0.3088], ["Fe", "1a", 0.3979, 0.961, 0.6748], ["Fe", "1a", 0.6567, 0.6759, 0.05], ["Fe", "1a", 0.7415, 0.4169, 0.4187], ["Fe", "1a", 0.9647, 0.1057, 0.8286], ["O", "1a", 0.0835, 0.2618, 0.3733], ["O", "1a", 0.111, 0.0719, 0.7375], ["O", "1a", 0.1229, 0.2659, 0.8727], ["O", "1a", 0.1228, 0.7501, 0.8768], ["O", "1a", 0.2079, 0.0157, 0.2357], ["O", "1a", 0.229, 0.4953, 0.2463], ["O", "1a", 0.3186, 0.294, 0.6184], ["O", "1a", 0.3205, 0.7585, 0.6186], ["O", "1a", 0.358, 0.7586, 0.1207], ["O", "1a", 0.4709, 0.5161, 0.4906], ["O", "1a", 0.5015, 0.0133, 0.9921], ["O", "1a", 0.5116, 0.4961, 0.9994], ["O", "1a", 0.5846, 0.7715, 0.3628], ["O", "1a", 0.5883, 0.258, 0.3673], ["O", "1a", 0.6116, 0.2719, 0.8558], ["O", "1a", 0.7168, 0.7755, 0.7246], ["O", "1a", 0.7468, 0.0211, 0.233], ["O", "1a", 0.8711, 0.7647, 0.1213], ["O", "1a", 0.9583, 0.5344, 0.5064], ["O", "1a", 0.9581, 0.9851, 0.5085], ["O", "1a", 0.9953, 0.4882, 0.0051]], "relaxed_in": "r²SCAN+U (U = 2.5 eV on Fe)", "starting_structure": "a calculated one from the Materials Project"}, "ground_state": {"method": "r²SCAN+U", "program": "our DFT code", "energy_above_hull_meV_per_atom": 22, "magnetic_order": "ferrimagnetic"}, "notes_on_the_results": {"notes": ["The remaining notes are on the crystal's structure and ground state.", "The crystal's relaxation moved far from the starting structure.", "The crystal's relaxation began in space group P-1 with 37 atoms in the primitive cell, and didn't keep that symmetry."]}, "run_times": {"this_property": ["Our DFT code, r²SCAN+U single point with Bader charges (37 atoms, 84 k-points, spin-polarised): 3.4 min on 16 vCPUs (AMD EPYC)."]}}